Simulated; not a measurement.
{"fragment": "Ir(CH2CHCHCH2)Cp", "formula": "IrC9H11", "abbreviations": {"Cp": "cyclopentadienyl, C5H5"}, "face": "Ir(211)", "about": "Part of a network of reactions for the thermal atomic layer deposition of Ir on itself. The slab was cut from the crystal at rev-vdW-DF2's lattice (a = 3.859 Å), and is 8.5 Å thick, with its lowest 50% of atoms held. It has (111) terraces three atoms wide, between (100) steps. In rev-vdW-DF2's tests of this slab with Cl, CO and an adatom, a finer k-mesh than the energies' moved an energy of adsorption by up to 0.008 eV (0.4%), a wider cell (where the site was the same) by 0.009 eV (0.5%), and more held layers by 0.02 eV (1.2%), where the percentages are of those energies' mean size.", "method": "Plane-wave PAW DFT. rev-vdW-DF2 made the structures and vibrations, from starts that learned potentials proposed, and r²SCAN+rVV10, optB88-vdW and RPBE are single points on those structures. optB88-vdW is close kin to rev-vdW-DF2, so their agreement shows little, and RPBE has no dispersion, so it binds large fragments too weakly. A star marks what is adsorbed. Each fragment is alone in its cell on a clean face, where a film that grows is crowded and rough. Energies are electronic, with no zero-point energy unless they say so. The slab is Ir120, with its lowest 60 atoms held, in a cell of 1.82 nm² by 27.5 Å, with a dipole correction. Its k-mesh is 2×2 shifted for structures and 2×2 shifted for energies, which are extrapolated from a Gaussian smearing of 0.2 eV. Each energy had a search for lower electronic states. rev-vdW-DF2's also tested for a magnet, and the other methods have spin only where it found one. Free molecules and solids were relaxed in rev-vdW-DF2 too, in cells and meshes of their own, and each method has one cutoff for them and the slab. Atoms count as bonded within 1.22 times the sum of their covalent radii plus 0.1 Å, and hollows of different stacking aren't told apart. Wavenumbers are with the slab held still, so by the reduced mass the stretch of a bond to one of its atoms is too low, by up to about half where that atom is much the lighter.", "search": "The learned potential PET-MAD relaxed 112 starts, which were made by bringing the free molecule down onto the face, and as that could put its centre on the slab, 72 more that were docked. It then tried 96 changes to the lowest. Another learned potential relaxed 144 more starts. DFT relaxed 4 of the proposed structures. Its state came from none of those searches' starts, but from a second search or a saddle's descent.", "known_errors": ["Against 9 binding energies of H, O and small molecules on Ru, Rh and Ir, derived from measurements, the mean absolute error was 0.33 eV (29% of the mean size) in rev-vdW-DF2, 0.49 (43%) in r²SCAN+rVV10, 0.33 (29%) in optB88-vdW and 0.29 (25%) in RPBE. In rev-vdW-DF2, all of them were too strong. RPBE's error is mostly that of NH₃ and two alkanes, which it binds too weakly or not at all. In rev-vdW-DF2, 7 differences between them of over 0.2 eV (0.61 on average) were 25% off, and 100% had the right sign. So rev-vdW-DF2 missed our pass mark (0.2 eV and 25%, with differences under 50% off and 85% right in sign). Trends between faces are barely tested. No measured case had a halogen, a precursor or a large ligand, or was on Mo or a compound.", "In all 26 whole reactions that were checked against tabulated enthalpies (of metal halides, carbonyls and RuO₄), all four methods put the way from the gaseous precursor to the film too far uphill, by a mean 1.6 to 1.9 eV a molecule (47% to 57% of the mean size). Their spread doesn't show this error, and how it's shared among the steps is unknown.", "A random 75 early fragments were searched again, about three times as hard and from another seed. In rev-vdW-DF2 that found a state over 0.1 eV lower (3% of a mean formation energy) in 6 of them, by at most 0.8 eV. The larger ones among them had had about 50 to 65 starts on PET-MAD, where later ones have 112."], "first_starts_that_became_something_else_on_PET-MAD": {"Ir(cyclo[CCHCHCHCH])(CH2CHCHCH2)* + H*": 5, "Ir(CH2CHCHCH)(Cp)* + H*": 1, "IrH(cyclo[CCHCHCHCH])(CH2CHCHCH2)*": 1, "Ir(CH2CHCCH2)(Cp)* + H*": 1}, "adsorption_energy_eV": {"reaction": "Ir(CH2CHCHCH2)Cp(g) → Ir(CH2CHCHCH2)(Cp)*", "rev-vdW-DF2": -4.46, "r²SCAN+rVV10": -5.11, "optB88-vdW": -4.29, "RPBE": -1.84, "range": "3.27 eV, 83% of their mean size (0.82 eV without RPBE)", "signs": "agree"}, "formation_energy_eV": {"reaction": "Ir(solid) + 9 CH4(g) → Ir(CH2CHCHCH2)(Cp)* + 12.5 H2(g)", "rev-vdW-DF2": 6.94, "r²SCAN+rVV10": 7.54, "optB88-vdW": 7.11, "RPBE": 10.38, "range": "3.44 eV, 43% of their mean size (0.60 eV without RPBE)", "signs": "agree"}, "desorption": {"about": "Whole, by detailed balance with an ideal gas, assuming that every collision sticks with no barrier, on 15 sites a nm². It may react sooner. The adsorbate's atoms vibrate harmonically on a rigid slab, with imaginary modes and those under 50 cm⁻¹ raised to that, which understates the entropy of what is loosely bound.", "°C": [200, 300, 400], "rev-vdW-DF2_zero_point_change_on_adsorbing_eV": -0.09, "free_energy_of_adsorption_at_10_Pa_eV": {"rev-vdW-DF2": [-3.04, -2.74, -2.43], "r²SCAN+rVV10": [-3.69, -3.38, -3.08], "optB88-vdW": [-2.87, -2.57, -2.26], "RPBE": [-0.42, -0.12, 0.19]}, "log10_rate_constant_per_s": {"rev-vdW-DF2": [-28.8, -20.5, -14.6], "r²SCAN+rVV10": [-35.6, -26.1, -19.5], "optB88-vdW": [-27.0, -19.0, -13.4], "RPBE": [-0.8, 2.6, 5.0], "range": [34.8, 28.7, 24.5], "range_without_RPBE": [8.6, 7.1, 6.1]}}, "in_rev-vdW-DF2": {"bonded": "Ir to 5 Ir; C to 1 Ir (×5)", "bonds_to_the_slab_Å": {"Ir1–Ir(s)": [2.64, 2.68, 2.69, 2.77, 2.83], "C2–Ir(s)": [2.15], "C5–Ir(s)": [2.27], "C9–Ir(s)": [2.13], "C12–Ir(s)": [2.14], "C14–Ir(s)": [2.17]}, "own_bonds_Å": {"C2–C5": 1.44, "Ir1–C7": 2.26, "C5–C7": 1.52, "C7–C9": 1.5, "C12–C14": 1.47, "Ir1–C16": 2.33, "C14–C16": 1.49, "Ir1–C18": 2.15, "C16–C18": 1.43, "Ir1–C20": 2.28, "C12–C20": 1.49, "C18–C20": 1.44}, "bader_charge_e": -0.16, "bader_charges_e": {"Ir1": 0.23, "C2": -0.12, "C5": -0.08, "C7": -0.07, "C9": -0.11, "C12": -0.08, "C14": -0.15, "C16": -0.06, "C18": -0.09, "C20": -0.09}, "work_function_eV": {"clean": 5.53, "with_it": 4.66}, "d_band_centre_of_the_bonded_atoms_when_clean_eV": -2.11, "largest_move_of_a_slab_atom_Å": 0.17, "wavenumbers_cm-1": "72 97 103 113 125 155 168 188 245 270 313 323 341 425 428 462 528 547 586 586 728 731 737 755 779 801 823 825 855 890 892 917 929 947 965 970 988 1027 1040 1051 1071 1111 1161 1178 1225 1240 1267 1319 1340 1358 1390 1422 2728 2863 2894 2976 2990 2991 3071 3081 3094 3109 3120", "poses_and_their_eV_above_it_on_the_structures_mesh": [["Ir to 5 Ir; C to 1 Ir (×5)", 0.0], ["Ir to 3 Ir; C to 1 Ir (×2)", 0.4], ["Ir to 3 Ir; C to 1 Ir (×4)", 0.85]], "structure_Å": "Ir1 0.00 0.00 0.89; C2 4.34 -0.86 2.25; H3 4.40 -1.93 2.49; H4 5.09 -0.25 2.76; C5 3.06 -0.28 1.96; H6 2.96 0.78 2.23; C7 1.75 -1.04 1.88; H8 1.35 -1.11 2.91; C9 1.93 -2.43 1.34; H10 2.68 -3.00 1.91; H11 0.99 -3.00 1.36; C12 -2.49 0.78 2.25; H13 -3.48 0.64 2.68; C14 -1.96 2.08 1.80; H15 -2.49 3.03 2.08; C16 -0.48 2.00 1.99; H17 0.18 2.84 1.80; C18 -0.18 0.90 2.84; H19 0.70 0.79 3.47; C20 -1.32 0.01 2.76; H21 -1.42 -0.91 3.32; Ir(s) -0.30 1.35 -1.41; Ir(s) 0.24 -1.37 -1.35; Ir(s) 2.10 0.48 -0.71; Ir(s) -2.52 0.84 0.10; Ir(s) -1.97 -1.84 0.03; Ir(s) 4.41 -0.49 0.14; Ir(s) 2.66 -2.31 -0.66"}, "run_times": ["a search for a fragment's poses with the learned potential PET-MAD (141 atoms): 1,799 s on 16 vCPUs (AMD EPYC).", "relaxations with a learned potential, and not DFT (141 atoms): 42 s on one shared H100.", "rev-vdW-DF2 relaxation of a slab, 5 runs (120 to 141 atoms): 117 to 2,061 s each on 16 vCPUs (AMD EPYC, Intel Xeon).", "rev-vdW-DF2 single point on a slab, with a search for lower electronic states, 3 runs (120 to 141 atoms): 104 to 878 s each on 16 vCPUs (AMD EPYC, Intel Xeon).", "r²SCAN+rVV10 single point on a slab, with a search for lower electronic states, 2 runs (120 to 141 atoms): 311 to 828 s each on 16 vCPUs (AMD EPYC, Intel Xeon).", "optB88-vdW single point on a slab, with a search for lower electronic states, 2 runs (120 to 141 atoms): 120 to 255 s each on 16 vCPUs (AMD EPYC, Intel Xeon).", "RPBE single point on a slab, with a search for lower electronic states, 2 runs (120 to 141 atoms): 76 to 82 s each on 16 vCPUs (AMD EPYC).", "rev-vdW-DF2 force constants of an adsorbate by finite differences in the DFT code, 4 runs (141 atoms): 1,562 to 3,223 s each on 16 vCPUs (AMD EPYC, Intel Xeon)."]}